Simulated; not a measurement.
{"formula": "InRh5S8", "space_group": "F-43m", "property": "Bader charges", "method": {"name": "r²SCAN, with Bader's analysis of the density", "program": "our DFT code", "known_error": "In our tests on over 100 crystals, our DFT code's and VASP's mean charges of an element differed by 0.01 e in the median, and by about 0.3 e at most, in perchlorates, where our DFT code's match a calculation with all the electrons."}, "notes": ["Sites are numbered by element in the order of the structure's list, and are given only where an element's atoms differ by 0.05 e or more.", "A Bader charge is not an oxidation state: in a salt it's usually smaller, and in an alloy it also counts how the atoms share the space.", "Our own script averages the atoms' charges, and gives any maximum of the density on a bond between two like atoms of a non-metal or metalloid to those atoms.", "Electrons between the atoms, as in an electride, count as an atom's unless the density has a maximum there.", "The remaining notes are on the crystal's structure and ground state.", "r²SCAN can give a metal moments that are too large, or that the real one lacks, and can choose the wrong order."], "caution": "The crystal's structure or ground state is in some doubt; see the notes after the results.", "structure": {"cell": {"a": 10.049}, "sites": [["In", "4a", 0, 0, 0], ["Rh", "4c", 0.25, 0.25, 0.25], ["Rh", "16e", 0.6226, 0.6226, 0.6226], ["S", "16e", 0.3865, 0.3865, 0.3865], ["S", "16e", 0.8586, 0.8586, 0.8586]], "relaxed_in": "r²SCAN", "starting_structure": "a calculated one from the Alexandria database"}, "values": {"mean_charges_e": {"In": 1.27, "Rh": 0.58, "S": -0.52}, "charges_of_unlike_sites_e": {"Rh1": 0.42, "Rh2": 0.62, "S1": -0.46, "S2": -0.58}, "mean_basin_volumes_Å3": {"In": 18.9, "Rh": 15.4, "S": 19.7}}, "ground_state": {"method": "r²SCAN", "program": "our DFT code", "energy_above_hull_meV_per_atom": 57, "magnetic_order": "ferromagnetic"}, "notes_on_the_results": {"notes": ["The remaining notes are on the crystal's structure and ground state.", "A distortion to a lower symmetry strains the crystal by up to 1.9% and shifts atoms by up to 0.08 Å, which is averaged out in the structure that is given.", "The ground state's bands, in r²SCAN, touch or overlap only slightly, and that functional can close a real gap.", "The ground state leaves out spin–orbit coupling, which is strong on Rh, and can change or remove the moments, and with them the order and any gap."]}, "run_times": {"this_property": ["Our DFT code, r²SCAN single point with Bader charges (14 atoms, 432 k-points, spin-polarised): 99 s on 16 vCPUs (AMD EPYC)."]}}